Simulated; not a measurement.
{"formula": "Sc3NbSn2C2", "space_group": "P3m1", "property": "Mössbauer parameters", "of": {"nucleus": "119Sn"}, "method": {"name": "r²SCAN", "program": "dft", "known_error": "In our tests its isomer shifts missed 27 measured ones by 0.12 mm/s on average, and its splittings were typically a quarter off, and too large for tin(II)."}, "notes": ["The parameters are for atoms at rest. Velocities are for the γ ray of 23.87 keV. The splitting has the sign of eQVzz, for the excited level's tabulated quadrupole moment Q of −132 mb (Stone, IAEA, INDC(NDS)-0833, 2021). A site's number counts its element's sites in the structure's order.", "The isomer shift is against CaSnO₃ or SnO₂, from the density at the nucleus by a straight line that is fitted to the measured shifts of 27 sites. How well it ranks similar crystals hasn't been tested.", "Spin–orbit coupling is left out, which can move the gradients at and beside Sn. In our tests it moved some heavy elements' by next to nothing, and Bi's in Bi₂Se₃ by over half."], "values": {"sites": {"Sn1": {"isomer_shift_mm_per_s": 2.11, "quadrupole_splitting_mm_per_s": 2.71, "Vzz_1e21_V_per_m2": -32.7, "asymmetry": 0, "Vzz_axis": "along c"}, "Sn2": {"isomer_shift_mm_per_s": 2.2, "quadrupole_splitting_mm_per_s": 2.95, "Vzz_1e21_V_per_m2": -35.5, "asymmetry": 0, "Vzz_axis": "along c"}}, "mean_isomer_shift_mm_per_s": 2.16}, "structure": {"cell": {"a": 3.32, "c": 14.589}, "sites": [["Sc", "1a", 0, 0, 0], ["Sc", "1a", 0, 0, 0.34], ["Sc", "1b", "1/3", "2/3", 0.5062], ["Nb", "1b", "1/3", "2/3", 0.836], ["Sn", "1a", 0, 0, 0.6785], ["Sn", "1b", "1/3", "2/3", 0.1688], ["C", "1c", "2/3", "1/3", 0.4239], ["C", "1c", "2/3", "1/3", 0.9139]], "relaxed_in": "r²SCAN", "starting_structure": "a calculated one from the Open Quantum Materials Database"}, "ground_state": {"method": "r²SCAN", "program": "dft", "energy_above_hull_meV_per_atom": 37, "magnetic_order": "none"}, "notes_on_the_results": {"notes": ["By Löwdin's projections, Sn1's valence shell holds 1.47 s and 2.86 p electrons, of which the p orbital along the axis of Vzz holds 1.25 electrons, and the two across it 0.80 each on average; Sn2's valence shell holds 1.52 s and 2.96 p electrons, of which the p orbital along the axis of Vzz holds 1.32 electrons, and the two across it 0.82 each on average. These counts move charge from anions to cations, so they compare only between sites with like neighbours, and to about 0.03 electron. In our tests such counts followed large changes of a gradient, but not always those of about 10%. In a few test crystals an s electron was worth about +3.6 mm/s of shift, and a p electron −0.4."]}, "run_times": {"this_property": ["r²SCAN single point with electric field gradients, 2 runs (8 atoms): 13 s (1,805 k-points) and 25 s (3,042 k-points) on 16 vCPUs (AMD EPYC).", "r²SCAN single point (8 atoms, 900 k-points): 31 s on 4 vCPUs (AMD EPYC).", "Together these used 12 vCPU-minutes."]}}